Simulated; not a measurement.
{"formula": "YFe2Si3", "space_group": "Cmcm", "property": "magnetocrystalline anisotropy and orbital moments", "method": {"name": "r²SCAN with spin–orbit coupling, in the projected form, by second variation, summed by tetrahedra, without the spins' canting", "program": "dft", "known_error": "On 20 ferromagnetic metals in our tests, given their measured structures and orders, it had the measured easy direction for 16 and the anisotropy constant within a factor of two for 10, but another order can reverse its sign. r²SCAN has no unique form for spins that can tilt. On 60 random magnets with small cells, in the DFT code but with smearing, older PAW data and coarser k-meshes, the spin–orbit part in its multicollinear form, which we trust less, differed from the projected form's by a median of 21%, and had the other sign for 6."}, "notes": ["The anisotropy is for 0 K, and includes the dipolar energy. We haven't tested the orbital moments against measurements.", "The remaining notes are on the crystal's structure and ground state.", "r²SCAN puts the magnetic metals Cr, Fe and Co too low in energy beside many of their compounds, so one that has been made can seem unstable, most of all where that element is among its competing phases.", "r²SCAN can give a metal moments that are too large, or that the real one lacks, and can choose the wrong order."], "values": {"anisotropy_constant_MJ_per_m3": 0.078, "anisotropy_energy_meV_per_magnetic_atom": 0.021, "easy_axis": "a", "hard_axis": "c", "direction_is_clear_of_the_k_point_error": true, "orbital_moments_μB": {"spins along a": {"Fe": 0.039}, "spins along b": {"Fe": 0.037}}}, "structure": {"cell": {"a": 9.495, "b": 7.397, "c": 4.943}, "sites": [["Y", "4c", 0, 0.1669, 0.25], ["Fe", "8e", 0.2983, 0, 0], ["Si", "4c", 0, 0.569, 0.25], ["Si", "8g", 0.1868, 0.7827, 0.25]], "relaxed_in": "r²SCAN", "starting_structure": "a calculated one from the Alexandria database"}, "ground_state": {"method": "r²SCAN", "program": "dft", "energy_above_hull_meV_per_atom": 61, "magnetic_order": "antiferromagnetic"}, "notes_on_the_results": {"notes": ["In the calculated order, spins are parallel out to 2.47 Å, and opposed in all of the Fe–Fe pairs at 3.81 Å and in all at 3.83 Å. The real crystal's pattern can be another.", "Spin–orbit coupling is added to the collinear state by second variation. In r²SCAN the spin moments within atomic spheres are Fe ±1.53 μB.", "The easiest direction is a. Spins along b cost 0.0210 meV per magnetic atom more, and along c, the hardest, 0.1544. The barrier between the first two is K = 0.078 MJ/m³, to within about 0.033 from the k-points and how they are summed.", "In meV per magnetic atom, the energy along b less that along a is made of +0.0196 from spin–orbit coupling in second variation with smearing, −0.0024 from removing the smearing and +0.0038 from the dipolar fields between the atoms (without a sample's shape). Half the change in each element's spin–orbit energy is Y +0.0013, Fe +0.0160, Si +0.0022. That splits what two elements cause together equally between them, and would add up to the first part if second order were exact.", "Orbital moments are means over a site's atoms, projected on orthogonalised (Löwdin) atomic orbitals, in second variation, and positive where parallel to the atom's spin.", "The dipolar part is summed over the spin density of the run without spin–orbit coupling. It leaves out each atom's field on itself, taking an atom to be all the points that lie nearest to it. With touching spheres as the atoms, it would be +0.0040 meV per magnetic atom, in place of +0.0038.", "In its projected form, r²SCAN sees the spin density only along the direction that is being tested, so a tilt of the spins away from that direction has no exchange field. Symmetry lets the spins cant when they lie along some of these directions. The projected form leaves out the energy of that canting, which can exceed the whole anisotropy, and reverse its sign.", "The finest k-mesh has 5,832 points. The directions' energies are summed on it by tetrahedra, which have no smearing but converge more slowly with the k-mesh. The density, the spin and orbital moments and the elements' shares have a Gaussian smearing of 0.1 eV. The PAW data and the cutoff, of 561 eV, are the defaults of the DFT code."]}, "run_times": {"this_property": ["r²SCAN single point (12 atoms, 216 k-points, spin-polarised): 95 s on 4 vCPUs (Intel Xeon).", "NumPy and SciPy, dipolar sum over the spin density: 13 s on 4 vCPUs (Intel Xeon).", "r²SCAN single point with force-theorem magnetic anisotropy, continued from the converged state, 2 runs (12 atoms, 216 k-points, spin-polarised): 14 min (1,728-point k-mesh for the non-self-consistent bands) and 32 min (5,832-point k-mesh for the non-self-consistent bands) on 4 vCPUs (Intel Xeon).", "Together these used 3.2 vCPU-hours."]}}